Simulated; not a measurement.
{"formula": "Ti2CrIr2AuAl2", "space_group": "P-4m2", "property": "Mössbauer parameters", "of": {"nucleus": "193Ir"}, "method": {"name": "r²SCAN", "program": "dft", "known_error": "These runs use the DFT code's usual PAW data, as the ground state did."}, "notes": ["The hyperfine field rests on the calculated magnetic order, leaves out its orbital and dipolar parts, which can be as large, and isn't given as a value. It has hardly been tested at this nucleus, and may be several times off.", "Spin–orbit coupling is left out, which can move the gradients at and beside Ir and Au. In our tests it moved some heavy elements' by next to nothing, and Bi's in Bi₂Se₃ by over half.", "The gradients are those of the magnetic state, whose order, uneven filling of the orbitals or slight distortion can give a site a gradient or an asymmetry that the structure's symmetry forbids.", "The remaining notes are on the crystal's structure and ground state.", "r²SCAN puts the magnetic metals Cr, Fe and Co too low in energy beside many of their compounds, so one that has been made can seem unstable, most of all where that element is among its competing phases.", "r²SCAN can give a metal moments that are too large, or that the real one lacks, and can choose the wrong order."], "caution": "The crystal's structure or ground state is in some doubt; see the notes after the results.", "values": {"sites": {"Ir1": {"isomer_shift_mm_per_s": 1.06, "quadrupole_splitting_mm_per_s": 2.34, "Vzz_1e21_V_per_m2": 15.2, "asymmetry": 0, "Vzz_axis": "along c", "contact_hyperfine_field_T": null}, "Ir2": {"isomer_shift_mm_per_s": 0.54, "quadrupole_splitting_mm_per_s": -1.97, "Vzz_1e21_V_per_m2": -12.8, "asymmetry": 0, "Vzz_axis": "along c", "contact_hyperfine_field_T": null}}, "mean_isomer_shift_mm_per_s": 0.8}, "structure": {"cell": {"a": 4.326, "c": 6.212}, "sites": [["Ti", "2g", 0, 0.5, 0.2372], ["Cr", "1a", 0, 0, 0], ["Ir", "1b", 0.5, 0.5, 0], ["Ir", "1d", 0, 0, 0.5], ["Au", "1c", 0.5, 0.5, 0.5], ["Al", "2g", 0, 0.5, 0.7551]], "relaxed_in": "r²SCAN", "starting_structure": "a calculated one from the Open Quantum Materials Database"}, "ground_state": {"method": "r²SCAN", "program": "dft", "energy_above_hull_meV_per_atom": 74, "magnetic_order": "ferromagnetic", "kind_of_order_is_decided_in_this_method": false}, "notes_on_the_results": {"notes": ["The parameters are for atoms at rest. Velocities are for the γ ray of 73 keV. The splitting has the sign of eQVzz, for the ground level's tabulated quadrupole moment Q of +751 mb (Stone, IAEA, INDC(NDS)-0833, 2021). A site's number counts its element's sites in the structure's order.", "At Ir1 the calculation gives a contact hyperfine field of −16.1 T, counted as positive along the crystal's net spin moment.", "At Ir2 the calculation gives a contact hyperfine field of +9.4 T, counted as positive along the crystal's net spin moment.", "By Löwdin's projections in the DFT code, Ir1's d orbitals hold 8.04 electrons, and dxy + dx²−y² − (dxz + dyz)/2 − dz² is −0.11, with z along the axis of Vzz; Ir2's d orbitals hold 8.13 electrons, and dxy + dx²−y² − (dxz + dyz)/2 − dz² is +0.11, with z along the axis of Vzz. These counts move charge from anions to cations, so they compare only between sites with like neighbours, and to about 0.03 electron. A positive imbalance makes Vzz more positive, but uneven p orbitals, which aren't counted, often outweigh it.", "The isomer shift is against Ir metal, from the density at the nucleus by a straight line that is fitted to the measured shifts of 7 sites. So few sites make the known error itself unsure, and five of them are complex ions, which we calculated in salts of our own choice.", "The remaining notes are on the crystal's structure and ground state.", "The magnetic order is undecided, since the lowest states are too close to rank with confidence."]}, "run_times": {"this_property": ["r²SCAN single point with electric field gradients (8 atoms, 3,388 k-points, spin-polarised): 9.9 min on 4 vCPUs (Intel Xeon).", "r²SCAN single point with electric field gradients on a coarser k-mesh as a check (8 atoms, 1,620 k-points, spin-polarised): 4.2 min on 4 vCPUs (Intel Xeon).", "r²SCAN single point (8 atoms, 784 k-points, spin-polarised): 94 s on 4 vCPUs (AMD EPYC).", "Together these used 62 vCPU-minutes."]}}